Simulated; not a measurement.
{"formula": "NiSO4", "space_group": "Cmcm", "property": "refractive index and optical absorption", "method": {"name": "r²SCAN+U by independent particles, moved to HSE06's gap, without excitons, local fields, phonons or spin–orbit coupling", "program": "dft", "known_error": "We have no test on magnets, and in our tests on 54 other crystals with direct gaps over 1.2 eV, it missed the refractive index measured below the gap by 3% on average."}, "notes": ["In a magnet one shift for all transitions is crude, and those within an ion's own shell, which colour many such crystals, are missing.", "The onsets share the error of HSE06's gap. In our tests on 44 magnetic insulators of 3d metals, HSE06 missed the measured gap, mostly an edge of absorption, by 0.7 eV on average, and was usually too wide.", "The remaining notes are on the crystal's structure and ground state.", "In our tests on oxides of divalent Mn or Ni, the gap in r²SCAN with a U was mostly too narrow, by up to 1.8 eV.", "r²SCAN+U can choose the wrong magnetic order, or give one to a crystal that really has none."], "values": {"refractive_index_at_long_wavelengths": 1.73, "electronic_permittivity": 3.0, "refractive_index_at_589_nm": 1.75, "refractive_index_at_589_nm_by_polarisation": {"along a": 1.74, "along b": 1.75, "along c": 1.77}, "birefringence_at_long_wavelengths": 0.027, "birefringence_at_589_nm": 0.027, "abbe_number": 58, "onset_of_direct_absorption_at_1_per_μm_eV": 5.39, "onset_above_band_gap_eV": 0.37, "onset_of_direct_absorption_at_10_per_μm_eV": 5.87, "direct_absorption_at_589_nm_per_μm": 0, "efficiency_of_an_ideal_solar_cell_0.5_μm_thick_by_direct_absorption_percent": 0.0}, "measured": ["Measured: refractive index 1.695 (powder, at 589 nm, least principal value, grain immersion in white light).", "Measured: refractive index 1.723 (powder, at 589 nm, greatest principal value, grain immersion in white light)."], "structure": {"cell": {"a": 5.171, "b": 7.864, "c": 6.323}, "sites": [["Ni", "4a", 0, 0, 0], ["S", "4c", 0, 0.3516, 0.25], ["O", "8f", 0, 0.2516, 0.0564], ["O", "8g", 0.2352, 0.465, 0.25]], "relaxed_in": "r²SCAN+U (U = 2.4 eV on Ni)", "starting_structure": "a measured one from the Crystallography Open Database"}, "ground_state": {"method": "r²SCAN+U", "program": "dft", "energy_above_hull_meV_per_atom": 0, "magnetic_order": "antiferromagnetic"}, "notes_on_the_results": {"notes": ["Every transition is moved up by 1.30 eV, which makes the least direct gap 5.25 eV, as in HSE06. The band gap in HSE06 is 5.02 eV, and without phonons nothing is absorbed between the two.", "The transition across r²SCAN+U's least direct gap is forbidden or nearly so: its Kane energy 2|p|²/m is under 0.01 eV. No transition at that point up to 3.0 eV higher has a mean Kane energy of 1 eV.", "Some polarisation reaches 1 per μm at 5.38 eV, and at 5.49 eV all of them do, a spread of 0.11 eV. By axis, it is first reached at 5.49 eV along a, 5.42 eV along b and 5.38 eV along c.", "Up to 12 eV, the mean ε₂, smoothed, has peaks of 1.5 at 6.4 eV, 0.79 at 8.2 eV and 4.9 at 11.8 eV."]}, "run_times": {"this_property": ["HSE06 single point with band energies (24 atoms, 24 k-points, bands at 2 k-points, spin-polarised): 5.1 min on 16 vCPUs (Intel Xeon).", "r²SCAN+U single point with independent-particle optics, 2 runs (24 atoms, 144 k-points, spin-polarised): 26 s (1 k-point for the optics, 58 empty bands) and 7.3 min (81 empty bands) on 16 vCPUs (AMD EPYC).", "Together these used 3.4 vCPU-hours."]}}